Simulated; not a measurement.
{"formula": "Pt", "space_group": "I4/mmm", "property": "orbital make-up of the electronic states", "method": {"name": "r²SCAN, with Löwdin's projections of the states", "program": "our DFT code", "known_error": "In our tests on 61 crystals, our DFT code and VASP agreed within 0.05 eV on a centre and 1 point on a share nine times in ten, but another choice of orbitals often changes a share by 10 to 60% of itself, and typically moves a centre by 0.1 eV, or by 0.3 for an early metal's d and 0.7 for a metal's p."}, "notes": ["Our DFT code projects the states on free atoms' orbitals, made orthogonal by Löwdin's method, and our own script averages over energy, so counts and shares are approximate.", "A shell's centre is the mean energy of the middle 80% of its filled states, over all its element's atoms, and its marks are the means around their 10% and 90% points. Its count includes its share of the bonds, so a formally empty shell has one too.", "Energies are from the Fermi level, and states are counted down to −12 eV. A shell may have gaps between its marks, so its centre is a mean and needn't be a level. Weight in a distant band can pull a mark far out, and the centre too.", "Densities of states are of both spins, and are converged to about 5%, except beside narrow peaks and in dips. Those at the Fermi level are averaged over about 0.1 eV, so beside a steep edge they take in its tail.", "The rest of the states lies in shells that aren't named, such as most elements' outer s, or in no orbital, as between the atoms. Most metals' empty p shells aren't projected on, so their neighbours' counts and shares take in part of that weight.", "These states are calculated without spin–orbit coupling, which would split Pt 5d."], "caution": "The crystal's structure or ground state is in some doubt; see the notes after the results.", "values": {"filled_shells": {"Pt 5d": {"electrons_per_atom": 8.9, "centre_eV": -3.33, "lower_mark_eV": -6.0, "upper_mark_eV": -0.7}}, "states_at_the_fermi_level_per_eV_per_atom": 0.98, "mean_states_per_eV_per_atom_in_ranges_from_the_fermi_level": {"−1.5 to 0 eV": 1.37, "−0.3 to 0 eV": 1.29, "0 to 0.3 eV": 0.89, "0 to 1.5 eV": 0.6}, "shares_at_the_fermi_level_percent": {"Pt 5d": 92, "the rest": 8}, "states_at_the_fermi_level_per_eV_per_atom_of_its_element": {"Pt 5d": 0.9}}, "structure": {"cell": {"a": 8.2, "c": 3.873}, "sites": [["Pt", "8h", 0.34, 0.34, 0], ["Pt", "8i", 0.3249, 0, 0]], "relaxed_in": "r²SCAN", "starting_structure": "a calculated one from the Alexandria database"}, "ground_state": {"method": "r²SCAN", "program": "our DFT code", "energy_above_hull_meV_per_atom": 79, "magnetic_order": "none"}, "repeats": [{"of": "the analysis of the shells", "report": ["Our own script projected VASP's r²SCAN states of our DFT code's structure on free atoms' orbitals, made orthogonal by Löwdin's method, so counts and shares are approximate.", "Filled states per atom, of the shells that this analysis covers, with their centre, and in brackets their mean energies around the 10% and the 90% mark: Pt 5d, 8.9 electrons at −3.32 eV (−6.01 to −0.67).", "Energies are from the Fermi level, and states are counted down to −12 eV. A shell may have gaps between its marks, and a little weight in a distant band can pull either one far out."]}, {"of": "the analysis of the Fermi level", "report": ["Our own script projected VASP's r²SCAN states of our DFT code's structure on free atoms' orbitals, made orthogonal by Löwdin's method, so counts and shares are approximate.", "States at the Fermi level, per eV and per atom of each element: Pt 5d 0.874. So the states there are 92% Pt 5d and 8% in other orbitals.", "All the states, of both spins, per eV and atom: 0.953 at the Fermi level. Below it they average 1.288 over 0.3 eV and 1.372 over 1.5 eV, and above it 0.890 and 0.604.", "Within 1.5 eV of the Fermi level, and averaged over about 0.1 eV, that density is highest (1.72) at −0.50 eV. It is lowest (0.26) at +1.10 eV."]}], "notes_on_the_results": {"notes": ["Within 1.5 eV of the Fermi level the density of states, per eV and atom and averaged over about 0.1 eV, is highest (1.71) at −0.50 eV. Within 1.5 eV of the Fermi level it is lowest (0.26) at +1.10 eV.", "The remaining notes are on the crystal's structure and ground state.", "Another structure of this formula, a measured one (COD 4334349) in space group Fm-3m, lies 78 meV per atom below the crystal."]}, "run_times": {"this_property": ["Our DFT code, r²SCAN single point with density of states (8 atoms, 10×10×10 k-mesh, 19×19×19 k-mesh for the density of states): 35 s on 16 vCPUs (Intel Xeon)."]}}